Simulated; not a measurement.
{"formula": "ZrCo4P2", "space_group": "P4_2/mnm", "property": "magnetic moments under pressure", "method": {"name": "r²SCAN, from cells of slightly less and more volume with the shape and atoms relaxed, at 0 K", "program": "dft", "known_error": "In our tests of r²SCAN on three strongly magnetic metals, the net moment's fall with pressure was within 12% of the measured one in two of them, but three times too small in YFe₂, and in 29 crystals whose d ln m/d ln V was 1 or more, another meta-GGA found no magnetic order in half, and typically differed by a factor of two in the rest."}, "notes": ["The remaining notes are on the crystal's structure and ground state.", "r²SCAN puts the magnetic metals Cr, Fe and Co too low in energy beside many of their compounds, so one that has been made can seem unstable, most of all where that element is among its competing phases.", "r²SCAN can give a metal moments that are too large, or that the real one lacks, and can choose the wrong order."], "structure": {"cell": {"a": 6.881, "c": 3.542}, "sites": [["Zr", "2a", 0, 0, 0], ["Co", "8i", 0.1622, 0.58, 0], ["P", "4f", 0.2787, 0.2787, 0]], "relaxed_in": "r²SCAN", "starting_structure": "a calculated one from the Alexandria database"}, "values": {"log_moment_slope_with_log_volume": 2.35, "hydrostatic_bulk_modulus_GPa": 201}, "ground_state": {"method": "r²SCAN", "program": "dft", "energy_above_hull_meV_per_atom": 73, "magnetic_order": "antiferromagnetic"}, "notes_on_the_results": {"notes": ["With 2% less and more volume (steps of 0.02 in ln V), and the shape and atoms relaxed, in the same magnetic order, the pressure changes by +4.22 and −3.83 GPa, which is a bulk modulus of 201 GPa. Each 1% of volume changes a by 0.35% and c by 0.31%.", "The integral of the spin density's size, which is 0.77 μB per atom, changes by −4.81% when squeezed and by +4.60% when stretched, so d ln m/d ln V is 2.35."]}, "run_times": {"this_property": ["r²SCAN relaxation in a fixed cell, 5 runs (14 atoms, 504 k-points, spin-polarised): from 28 s (1 step) to 2.2 min (4 steps) on 16 vCPUs (Intel Xeon), summing to 4.7 min."]}}